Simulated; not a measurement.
{"formula": "MnSO4", "space_group": "Cmcm", "property": "relaxed structure and ground state", "method": {"name": "RPBE", "program": "dft", "in_general": "The crystal is relaxed with density functional theory in a plane-wave PAW code, using RPBE, a GGA functional, with spin. DFT starts from a learned potential's guess (PET-MAD or PET-OMat) where that lies near the starting structure, and from the starting structure too where the guess goes far. A few collinear magnetic orders are tried wherever a moment survives, and the relaxation keeps the starting symmetry unless such an order lowers it. All this is at 0 K, for perfectly ordered crystals, without zero-point energy, spin–orbit coupling, a Hubbard U or long-range dispersion forces."}, "values": {"volume_Å3_per_atom": 13.33, "density_g_per_cm3": 3.14, "formation_energy_eV_per_atom": -1.294, "band_gap_eV": 2.7, "least_direct_gap_eV": 2.76, "magnetic_order": "antiferromagnetic", "net_spin_moment_μB_per_formula_unit": 0.0, "largest_atomic_spin_moment_μB": 4.16}, "structure": {"cell": {"a": 5.402, "b": 8.309, "c": 7.128}, "sites": [["Mn", "4a", 0, 0, 0], ["S", "4c", 0, 0.344, 0.25], ["O", "8f", 0, 0.2448, 0.0765], ["O", "8g", 0.2287, 0.4505, 0.25]], "relaxed_in": "RPBE", "starting_structure": "a measured one from the Crystallography Open Database", "before_relaxation": {"space_group": "Cmcm", "cell": {"a": 5.267, "b": 8.046, "c": 6.848}, "sites": [["Mn", "4a", 0, 0, 0], ["S", "4c", 0, 0.35, 0.25], ["O", "8f", 0, 0.25, 0.058], ["O", "8g", 0.25, 0.469, 0.25]]}}, "measured": ["Measured at an unlisted temperature: a = 5.267 Å, b = 8.046 Å and c = 6.848 Å (Neues Jahrbuch für Mineralogie. Monatshefte, page 210, 1958; COD 1538523). The relaxed volume is 10.2% larger. In the measured cell, the relaxed fractional coordinates put every atom within 0.19 Å of its measured place. One S atom's 4 nearest O in the measured crystal lie at a mean of 1.58 Å, and in the relaxed one the same atoms lie at a mean of 1.50 Å. Either the calculation or the measurement may be at fault, since published coordinates are often much less sure than the cell."], "notes_on_the_results": {"notes": ["Relaxed MnSO₄: space group Cmcm, 12 atoms in the primitive cell, 13.33 Å³ per atom, 3.14 g/cm³", "Neighbours: Mn has 6 O (2 at 2.11 and 4 at 2.34 Å) [MnO₆ octahedron, uneven bonds, angles 77 to 103°]. S has 4 O (2 at 1.49 and 2 at 1.52 Å). O1 has 1 S at 1.49 Å and 1 Mn at 2.11 Å (S–O–Mn 139°). O2 has 1 S at 1.52 Å and 2 Mn at 2.34 Å. The shortest Mn–Mn distance is 3.56 Å.", "Formation energy: −1.294 eV per atom, from α-Mn (space group I-43m, taken as ferrimagnetic, unlike the real metal), orthorhombic S₈ (space group Fddd) and O₂ molecules.", "Magnetism: antiferromagnetic, with no net moment. Spins are opposed in all of the Mn–Mn pairs at 3.56 Å and in none at 4.96 Å. The spins form alternating (001) layers, 3.6 Å apart. The moments within atomic spheres, whose radii are about 0.4 of each atom's shortest bond and so grow with it, are Mn ±4.16 μB.", "This is the lowest state found from nine collinear starts. On the structure relaxed from parallel spins, rougher runs with fewer k-points give the states these energies in meV per Mn, by the share of Mn–Mn pairs that are opposed: this order (all at 3.56 Å and none at 4.96 Å), −13.3; all at 3.56 Å and half at 4.96 Å, −11.6; half at 3.56 Å and half at 4.96 Å, −9.2; none at 3.56 Å and all at 4.96 Å, −8.3; parallel, 0. With the full k-points, and relaxed only where that promised a gain, this state lies 13.3 meV per Mn below parallel spins. Relaxing this order promised next to no gain, so its structure is the one to which the parallel start relaxed. The list leaves out further states, from −7.3 up.", "Band gap (RPBE): 2.70 eV, indirect, from the zone-boundary point k = (0.5, 0.5, 0.5) to the zone-boundary point k = (0, 1, 0.5). The least direct gap is 2.76 eV, at the zone-boundary point k = (0, 1, 0.5). Here k is in the reciprocal axes of the conventional cell."]}, "run_times": {"this_calculation": ["RPBE single point, 14 runs (spin-polarised): from 5 s (12 atoms, 60 k-points) to 15 s (12 atoms, 240 k-points) on 4 vCPUs (AMD EPYC), summing to 2.0 min.", "RPBE relaxation (12 atoms, 60 k-points, spin-polarised, 8 steps): 14 s on 4 vCPUs (AMD EPYC).", "RPBE single point with band energies, 3 runs (12 atoms, 240 k-points, spin-polarised): from 5 s (bands at 10 k-points) to 13 s (bands at 130 k-points) on 16 vCPUs, summing to 25 s.", "Together these used 16 vCPU-minutes."]}}